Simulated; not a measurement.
{"formula": "Rb3MnCr2Cl9", "space_group": "P-3m1", "property": "band gap", "method": {"name": "HSE06, without phonons or spin–orbit coupling", "program": "dft", "known_error": "In our tests on 44 magnetic insulators of 3d metals, HSE06 missed the measured gap, mostly an edge of absorption, by 0.7 eV on average, and was usually too wide."}, "notes": ["HSE06 can hold up moments and open a false gap in a compound that is really a metal, as many with one d electron or a mixed valence are.", "The remaining notes are on the crystal's structure and ground state.", "r²SCAN+U+rVV10 can choose the wrong magnetic order, or give one to a crystal that really has none."], "caution": "Some of these results are doubtful; see the notes after them.", "structure": {"cell": {"a": 7.042, "c": 8.621}, "sites": [["Rb", "1a", 0, 0, 0], ["Rb", "2d", "1/3", "2/3", 0.334], ["Mn", "1b", 0, 0, 0.5], ["Cr", "2d", "1/3", "2/3", 0.8374], ["Cl", "3e", 0.5, 0, 0], ["Cl", "6i", 0.1674, 0.8326, 0.6688]], "relaxed_in": "r²SCAN+U+rVV10 (U = 1.7 eV on Mn and 1 eV on Cr)", "starting_structure": "a calculated one from the Alexandria database"}, "values": {"band_gap_eV": 1.45, "gap_type": "direct", "valence_top_at": "M", "conduction_bottom_at": "M", "least_direct_gap_eV": 1.45, "sizes_of_the_largest_moments_within_atomic_spheres_μB": {"Mn": 4.48, "Cr": 3.52}}, "ground_state": {"method": "r²SCAN+U+rVV10", "program": "dft", "energy_above_hull_meV_per_atom": 11, "band_gap_eV": 0.0, "magnetic_order": "ferromagnetic"}, "notes_on_the_results": {"notes": ["Those differ slightly, which adds to the error of any difference between the runs, and can by itself fail a check.", "Both edges belong to the majority spin.", "HSE06's state is the lower of two that were found with the d or f orbitals filled differently, by 27 meV per atom.", "The structure was relaxed as a metal's, since r²SCAN+U+rVV10 leaves it no gap.", "The remaining notes are on the crystal's structure and ground state.", "The Cr ions lie on a symmetry axis and, by a rough count from the net moment, may have their d level partly filled, and no run started from a Jahn–Teller distortion that alternates from ion to ion. So r²SCAN+U+rVV10 could have missed a gap that needs such a distortion, or an order of the orbitals or charges.", "The ground state's Fermi level lies about 0.8 eV above a gap of about 0.8 eV, with 2 electrons between them for every 15 atoms, and about 1.1 eV below a gap of about 1.1 eV, with 2 holes between them for every 15 atoms.", "The crystal comes out as a metal with its U, which suits insulators: a U favours moments, and an order of charges or orbitals that would open a gap can be missed."]}, "run_times": {"this_property": ["HSE06 single point with band energies (15 atoms, 4×4×4 k-mesh, bands at 5 k-points, spin-polarised): 1.9 min on 16 vCPUs (Intel Xeon).", "HSE06 single point with band energies, 2 runs (15 atoms, 4×4×4 k-mesh, spin-polarised): 2.5 min (bands at 5 k-points) and 3.3 min (bands at 10 k-points) on 32 vCPUs (Intel Xeon).", "PBEsol+U single point (15 atoms, 9 k-points, spin-polarised): 14 s on 4 vCPUs (Intel Xeon).", "PBEsol+U search for the lowest filling of the orbitals (15 atoms, 9 k-points, spin-polarised, light settings): 4.9 min on 4 vCPUs (Intel Xeon).", "PBEsol+U single point, 5 runs (15 atoms, 9 k-points, spin-polarised): 14 to 46 s each on 4 vCPUs (Intel Xeon), summing to 2.4 min.", "Together these used 4.1 vCPU-hours."]}}